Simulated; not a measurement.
{"formula": "C14H12B2O4", "space_group": "P2_1/c", "property": "spin–orbit splittings at the band edges", "method": {"name": "r²SCAN with spin–orbit coupling", "program": "dft", "known_error": "In our tests on 11 semiconductors with no atom heavier than tellurium, r²SCAN's split-off energies were typically 5% under the measured ones (in Carrier and Wei, arXiv:cond-mat/0403409), while its gaps are usually too narrow, and its spin splittings have had only one test against measurement (Sakano et al., arXiv:1205.3005)."}, "notes": ["The bands, and so the gap, were made self-consistent with spin–orbit coupling, with no atom moved.", "The crystal has an inversion, which with time reversal keeps every level twofold, so no band's spins are split.", "Coordinates of k are in the reciprocal axes of the conventional cell.", "The remaining notes are on the crystal's structure and ground state.", "In a crystal of molecules, the gap in r²SCAN+rVV10 was typically 35 to 45% narrower than by G₀W₀ in our tests."], "values": {"r²SCAN_gap_without_the_coupling_eV": 2.63, "r²SCAN_gap_with_the_coupling_eV": 2.64, "valence_top_at": "Γ", "conduction_bottom_at": "near k = (0.33, 0.5, −0.33)", "valence_spin_splitting_meV": 0, "valence_spin_splitting_coefficient_α_eV_Å": 0, "conduction_spin_splitting_meV": 0, "conduction_spin_splitting_coefficient_α_eV_Å": 0}, "structure": {"cell": {"a": 10.855, "b": 5.002, "c": 13.931, "beta": 126.52}, "sites": [["C", "4e", 0.0404, 0.0028, 0.0542], ["C", "4e", 0.1096, 0.6859, 0.7421], ["C", "4e", 0.1291, 0.0109, 0.1803], ["C", "4e", 0.1915, 0.6721, 0.865], ["C", "4e", 0.2339, 0.2189, 0.2454], ["C", "4e", 0.2935, 0.0382, 0.4308], ["C", "4e", 0.3132, 0.2313, 0.3681], ["H", "4e", 0.0287, 0.6536, 0.1925], ["H", "4e", 0.1725, 0.6743, 0.41], ["H", "4e", 0.2496, 0.1276, 0.6987], ["H", "4e", 0.3756, 0.6767, 0.603], ["H", "4e", 0.3916, 0.1037, 0.9161], ["H", "4e", 0.4921, 0.1879, 0.2076], ["B", "4e", 0.3775, 0.0655, 0.568], ["O", "4e", 0.395, 0.6461, 0.1384], ["O", "4e", 0.4311, 0.1893, 0.1199]], "relaxed_in": "r²SCAN+rVV10", "starting_structure": "a measured one from the Crystallography Open Database"}, "ground_state": {"method": "r²SCAN+rVV10", "program": "dft", "energy_above_hull_meV_per_atom": 229, "magnetic_order": "none"}, "notes_on_the_results": {"notes": ["Without the coupling, neither edge is a threefold level that lies clear of the other bands, so no split-off energy is given.", "The remaining notes are on the crystal's structure and ground state.", "Its volume ends 6% smaller than in the measured structure from which it began. The calculation leaves out thermal and zero-point expansion."]}, "run_times": {"this_property": ["r²SCAN single point, 2 runs (64 atoms): 10 s (16 k-points) and 18 s (72 k-points) on 16 vCPUs (Intel Xeon).", "r²SCAN single point with band energies, 3 runs (64 atoms, 16 k-points): from 10 s (bands at 8 k-points) to 12 s (bands at 46 k-points) on 16 vCPUs, summing to 33 s.", "r²SCAN+SOC single point with band energies (64 atoms, 16 k-points, with a search for the band edges over many further k-points): 29 s on 16 vCPUs (Intel Xeon).", "Together these used 24 vCPU-minutes."]}}